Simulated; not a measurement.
{"formula": "BaSi2", "space_group": "Pnma", "property": "Seebeck coefficient against doping and temperature", "of": {"carriers": "electrons"}, "method": {"name": "Boltzmann equation at a constant relaxation time, on HSE06's bands with spin–orbit coupling, as our own script fitted them to its levels and r²SCAN's", "program": "The DFT code and BoltzTraP2 26.3.1", "known_error": "In our only tests with gaps over 1 eV in r²SCAN, on three oxides and TiCoSb, whose gaps reach 2.2 eV, it fell short of all 14 measured coefficients, typically by a third. Our checks add no k-points between the lines that a note describes, so a value can occasionally be off by several times what they show, above all where many bands cross near an edge, as in a supercell."}, "notes": ["Each mass is that of one parabolic band with as many electrons and the same conductivity or Seebeck coefficient.", "The values without an axis are for grains of all orientations side by side.", "While one sign of carrier conducts, the coefficient depends on how the relaxation time changes with energy, and not on its length. The second set of values has scattering in proportion to the density of states, which in doped crystals missed measurements by more, nearly always falling short, and sometimes had the wrong sign.", "Doping only moves the Fermi level in the static crystal's bands, which is crude at 10²¹ per cm³. Phonon drag and polarons are left out, and whether the crystal can be so doped or so heated isn't calculated."], "structure": {"cell": {"a": 9.019, "b": 6.762, "c": 11.605}, "sites": [["Ba", "4c", 0.0142, 0.25, 0.1923], ["Ba", "4c", 0.3418, 0.25, 0.9047], ["Si", "4c", 0.1981, 0.25, 0.4667], ["Si", "4c", 0.4142, 0.25, 0.5897], ["Si", "8d", 0.1948, 0.0733, 0.6445]], "relaxed_in": "r²SCAN", "starting_structure": "a calculated one from the Materials Project"}, "values": {"net_doping_per_cm3": [1e+18, 1e+19, 1e+20, 1e+21], "seebeck_coefficient_microvolt_per_K": {"300 K": [-517, -324, -167, -81], "600 K": [-668, -471, -284, -129], "900 K": [-723, -535, -340, -158]}, "seebeck_coefficient_with_scattering_by_density_of_states_microvolt_per_K": {"300 K": [-423, -228, -57, -35], "600 K": [-549, -352, -166, -64], "900 K": [-614, -434, -242, -100]}, "seebeck_coefficient_by_axis_microvolt_per_K": {"a": {"300 K": [-509, -316, -163, -84], "600 K": [-667, -470, -283, -131], "900 K": [-702, -533, -338, -156]}, "b": {"300 K": [-540, -348, -196, -86], "600 K": [-692, -494, -304, -133], "900 K": [-742, -549, -352, -164]}, "c": {"300 K": [-504, null, null, null], "600 K": [null, null, null, null], "900 K": [null, null, null, null]}}, "conductivity_over_relaxation_time_1e18_per_ohm_m_s": {"300 K": [0.047, 0.46, 3.8, 24], "600 K": [0.03, 0.3, 2.8, 22], "900 K": [0.024, 0.24, 2.3, 20]}, "conductivity_over_relaxation_time_by_axis_1e18_per_ohm_m_s": {"a": {"300 K": [0.03, 0.29, 2.3, 14], "600 K": [0.018, 0.18, 1.7, 13], "900 K": [0.015, 0.14, 1.4, 12]}, "b": {"300 K": [0.046, 0.46, 4.2, 35], "600 K": [0.037, 0.37, 3.6, 32], "900 K": [0.032, 0.32, 3.1, 28]}, "c": {"300 K": [0.064, null, null, null], "600 K": [null, null, null, null], "900 K": [null, null, null, null]}}, "undoped_seebeck_coefficient_microvolt_per_K": {"600 K": null, "900 K": null}, "undoped_seebeck_coefficient_with_scattering_by_density_of_states_microvolt_per_K": {"600 K": 331, "900 K": 197}, "undoped_seebeck_coefficient_by_axis_microvolt_per_K": {"a": {"600 K": 609, "900 K": 400}, "b": {"600 K": -447, "900 K": -477}, "c": {"600 K": null, "900 K": null}}, "undoped_conductivity_over_relaxation_time_1e18_per_ohm_m_s": {"600 K": 3e-05, "900 K": 0.0034}, "undoped_conductivity_over_relaxation_time_by_axis_1e18_per_ohm_m_s": {"a": {"600 K": 3.5e-05, "900 K": 0.004}, "b": {"600 K": 2.8e-05, "900 K": 0.0033}, "c": {"600 K": 2.7e-05, "900 K": null}}, "undoped_carriers_of_each_sign_per_cm3": {"600 K": 490000000000000.0, "900 K": 7.7e+16}, "fermi_level_above_the_conduction_band_bottom_eV": {"300 K": [-0.09, -0.02, 0.05, 0.17], "600 K": [-0.26, -0.14, -0.01, 0.15], "900 K": [-0.46, -0.28, -0.1, 0.11]}, "conductivity_mass_in_electron_masses": {"300 K": [0.6, 0.62, 0.74, 1.2], "600 K": [0.94, 0.95, 1.0, 1.3], "900 K": [1.2, 1.2, 1.2, 1.4]}, "seebeck_mass_in_electron_masses": {"300 K": [1.2, 1.2, 1.5, 2.8], "600 K": [1.9, 2.0, 2.1, 2.5], "900 K": [2.1, 2.1, 2.2, 2.2]}, "highest_power_factor_over_relaxation_time_1e10_W_per_m_K2_s": {"300 K": 16, "600 K": 37, "900 K": 50}, "doping_at_that_power_factor_per_cm3": {"300 K": 9e+20, "600 K": 8e+20, "900 K": 8e+20}, "seebeck_coefficient_at_that_power_factor_microvolt_per_K": {"300 K": -84, "600 K": -146, "900 K": -173}, "with_a_coefficient_of_at_least_100_microvolt_per_K": {"highest_power_factor_over_relaxation_time_1e10_W_per_m_K2_s": {"300 K": 15}, "doping_at_that_power_factor_per_cm3": {"300 K": 6e+20}, "seebeck_coefficient_at_that_power_factor_microvolt_per_K": {"300 K": -100}}, "gap_of_these_bands_eV": 1.28}, "ground_state": {"method": "r²SCAN", "program": "dft", "energy_above_hull_meV_per_atom": 0, "magnetic_order": "none"}, "notes_on_the_results": {"notes": ["The bands are r²SCAN's, corrected by a fit to HSE06's own levels at 35 k-points. Near the edges the fit misses a point that is left out of it by about 2 meV, on average.", "The bands have a gap of 1.28 eV, against a gap of 1.03 eV in r²SCAN with spin–orbit coupling.", "Within 0.3 eV of their bottom, the conduction bands have minima at the zone-boundary point k = (0, 0.5, 0.5) (one valley, shared by 2 bands), at a point near k = (0, 0.45, 0.03) (2 valleys, 0.08 eV higher) and at the zone-boundary point k = (0.5, 0.5, 0.5) (one valley, 0.24 eV higher). Here k is in the reciprocal axes of the conventional cell. Valleys with a barrier of under 15 meV between them count as one. Where two bands cross, the interpolation can make the crossing look like a valley.", "The sums count the calculated bands' states within 1.2 eV of the band edges, with BoltzTraP2's limit on the Fermi function's argument (fd._FD_XMAX) set to 60. For the second set, our script finds the mean squared velocity at each energy in bins of 0.005 meV, on up to eight randomly shifted k-meshes.", "BoltzTraP2 interpolated the bands from 411 k-points that symmetry leaves distinct, and misses further points near the edges by about 4 meV. The crystal's lattice planes lie up to 11.6 Å apart, so each k-point near a band edge was put on a line of 12 across the zone, at right angles to those planes. As a check, the sums were repeated with lines of half as many, and with a Fourier series that is smoother from one line to the next, each time with other random shifts. That changes the given tables of Seebeck coefficients and conductivities by 5% or less, with a coefficient's size taken as at least 86 μV/K and at most 500. Any that it changes by over 5%, or doesn't give, is null, as is an axis's coefficient wherever its conductivity is. So is any mass or power factor that rests on one, or itself changes by over 10%, or whose best doping isn't settled.", "At 900 K and light doping, the undoped crystal's own electrons and holes shrink the second set's values. Those values then hang on the gap.", "The undoped values hang on the gap, and the coefficient above all on the assumption that electrons and holes have the same relaxation time. At 600 and 900 K they hold only for a perfect crystal, since a real one's defects can outnumber so few carriers. At 300 K so few carriers cross the gap that they aren't given.", "The highest power factor is sought among the dopings of 10¹⁷ to 10²¹ per cm³ that give the coefficient the carriers' own sign, and leave the Fermi level within 0.5 eV of the gap. At 300 K its coefficient is under 100 μV/K in size, so the carriers' own conduction of heat would leave a poor thermoelectric.", "The remaining notes are on the crystal's structure and ground state.", "At its size, the gap in r²SCAN is typically 20 to 40% too narrow, by our tests, and can be under half the real one."]}, "run_times": {"this_property": ["r²SCAN+SOC single point with band energies, 6 runs (24 atoms, 18 k-points): from 16 s (bands at 5 k-points) to 2.7 min (bands at 92 k-points) on 16 vCPUs (Intel Xeon), summing to 7.9 min.", "Gaussian-process model of a hybrid's correction to the bands, 3 runs: 2 s each on 4 vCPUs (AMD EPYC), summing to 6 s.", "HSE06+SOC single point with band energies, 3 runs (24 atoms, 8 k-points, light settings): from 3.0 min to 5.4 min (both of those: bands at 9 k-points) on 32 vCPUs (Intel Xeon), summing to 13 min.", "r²SCAN+SOC single point with band energies, 3 runs (24 atoms, 18 k-points, bands at 83 k-points): 2.9 to 4.3 min each on 16 vCPUs (Intel Xeon), summing to 11 min.", "BoltzTraP2, band interpolation and Boltzmann transport, 3 runs (24 atoms, 22 bands): from 22 s (411 irreducible k-points) to 29 s (301 irreducible k-points) on 4 vCPUs (AMD EPYC), summing to 77 s.", "BoltzTraP2, band interpolation and search for valleys (24 atoms, 22 bands, 168 irreducible k-points): 8 s on 4 vCPUs (AMD EPYC).", "Together these used 12 vCPU-hours."]}}